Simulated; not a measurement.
{"formula": "Cs2CaVCl6", "space_group": "Fm-3m", "property": "Bader charges", "method": {"name": "r²SCAN+U+rVV10 (U = 1 eV on V), with Bader's analysis of the density", "program": "our DFT code", "known_error": "In our tests on over 100 crystals, our DFT code's and VASP's mean charges of an element differed by 0.01 e in the median, and by about 0.3 e at most, in perchlorates, where our DFT code's match a calculation with all the electrons."}, "notes": ["A Bader charge is not an oxidation state: in a salt it's usually smaller, and in an alloy it also counts how the atoms share the space.", "Our own script averages the atoms' charges, and gives any maximum of the density on a bond between two like atoms of a non-metal or metalloid to those atoms.", "The remaining notes are on the crystal's structure and ground state.", "In our tests on five chlorides and bromides, the gap in r²SCAN with a U was up to 1.5 eV too narrow.", "r²SCAN+U+rVV10 can choose the wrong magnetic order, or give one to a crystal that really has none."], "values": {"mean_charges_e": {"Cs": 0.87, "Ca": 1.59, "V": 1.47, "Cl": -0.8}, "mean_basin_volumes_Å3": {"Cs": 36.1, "Ca": 12.7, "V": 11.3, "Cl": 30.5}}, "structure": {"cell": {"a": 10.377}, "sites": [["Cs", "8c", 0.25, 0.25, 0.25], ["Ca", "4a", 0, 0, 0], ["V", "4b", 0.5, 0.5, 0.5], ["Cl", "24e", 0.2592, 0, 0]], "relaxed_in": "r²SCAN+U+rVV10 (U = 1 eV on V)", "starting_structure": "a calculated one from the Alexandria database"}, "ground_state": {"method": "r²SCAN+U+rVV10", "program": "our DFT code", "energy_above_hull_meV_per_atom": 14, "magnetic_order": "antiferromagnetic"}, "notes_on_the_results": {"notes": ["The remaining notes are on the crystal's structure and ground state.", "The spins lie 7.3 Å or more apart and hardly couple, so they would be paramagnetic at all but the lowest temperatures."]}, "run_times": {"this_property": ["Our DFT code, r²SCAN+U+rVV10 single point with Bader charges (20 atoms, 108 k-points, spin-polarised): 42 s on 16 vCPUs (Intel Xeon)."]}}